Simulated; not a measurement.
{"formula": "BiMnO3", "space_group": "C2/c", "property": "the optical frequencies, with the atoms that move in each", "method": {"name": "lattice dynamics at Γ, starting from the crystal as relaxed in rev-vdW-DF2", "program": "VASP 6.6.1", "run_in": "rev-vdW-DF2", "as_run": ["VASP calculated the vibrations at Γ from displacements in rev-vdW-DF2, for the relaxed crystal, in its magnetic order."], "in_general": "The harmonic frequencies at the zone centre of the primitive cell are calculated in the ground state's own method and magnetic order, for a metal or an insulator. They leave out the longitudinal shift, anharmonicity and the rest of the zone, so they can't show that a crystal is stable. Against 15 or more crystals' measurements, r²SCAN's and HSE06's highest frequency was typically 2 or 3% off, more if soft. Our DFT code gives the force constants, or VASP the forces on displaced atoms, from which our own scripts take them. The scripts impose the crystal's symmetry and the acoustic sum rule, and find the modes.", "caveats": ["The ground state's runs didn't search the filling of the open d or f shell, so a state of lower energy, perhaps with a gap, may have been missed."]}, "notes": ["VASP calculated the vibrations at Γ from displacements in rev-vdW-DF2, for the relaxed crystal, in its magnetic order."], "values": {"lowest_optical_vibration_at_Γ_in_cm⁻¹": 46, "highest_vibration_at_Γ_without_the_longitudinal_shift_in_cm⁻¹": 520}, "structure": {"cell": {"a": 9.561, "b": 5.541, "c": 9.696, "beta": 108.7}, "sites": [["Bi", "8f", 0.1331, 0.218, 0.6273], ["Mn", "4c", 0.25, 0.25, 0], ["Mn", "4e", 0, 0.235, 0.25], ["O", "8f", 0.0883, 0.1945, 0.0858], ["O", "8f", 0.1534, 0.4631, 0.3727], ["O", "8f", 0.1474, 0.033, 0.8421]], "relaxed_in": "rev-vdW-DF2", "starting_structure": "a calculated one from the Materials Project"}, "notes_on_the_results": {"notes": ["Optical vibrations at Γ in cm⁻¹, each with the element that has the largest share of its kinetic energy: 46 (79% Bi), 57 (74% Bi), 64 (89% Bi), 65 (84% Bi), 75 (44% Bi), 79 (56% O), 83 (83% Bi), 84 (67% Bi), 91 (94% Bi), 92 (92% Bi), 96 (95% Bi), 116 (71% O), 134 (39% Bi), 168 (52% O), 175 (55% O), 183 (82% O), 207 (47% O), 212 (57% O), 217 (53% O), 236 (98% O), 238 (60% Mn), 241 (93% O), 246 (83% O), 252 (77% O), 259 (50% O), 262 (83% O), 273 (76% O), 283 (63% Mn), 285 (65% Mn), 291 (59% Mn), 293 (60% O), 316 (63% O), 316 (51% Mn), 316 (56% O), 322 (73% Mn), 325 (98% O), 325 (89% O), 331 (98% O), 336 (52% Mn), 337 (52% O), 349 (91% O), 354 (89% O), 364 (88% O), 376 (92% O), 393 (90% O), 401 (82% O), 406 (99% O), 411 (97% O), 427 (86% O), 438 (96% O), 456 (100% O), 477 (92% O), 483 (99% O), 488 (96% O), 494 (97% O), 511 (91% O), 520 (88% O).", "Each element's frequency in cm⁻¹, if one of its atoms moved in every primitive cell, all in step, with the other atoms held, as a root mean square over sites and directions: Bi 104, Mn 278 and O 345. The root mean square of all the frequencies at Γ, with the three acoustic ones as zero, is 298 cm⁻¹."]}, "run_times": {"this_calculation": ["VASP, rev-vdW-DF2 forces in one displaced cell for Γ phonons, 30 runs (20 atoms, 405 k-points, spin-polarised): 55 min to 2.8 h each on 16 vCPUs, summing to 41 h."]}}